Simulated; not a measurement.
{"title": "First ligand exchange, on hydroxylated α-Al₂O₃(0001), with 15.3 bridging OH per nm²: Cu(acac)₂ binds at O–H and loses acac as Hacac", "sort": "first ligand exchange", "process": "Steps of this sort occur in a precursor's half-cycle of atomic layer deposition. These molecules and this surface are one of many combinations that were calculated for comparison, and need not be a working process.", "equation": "O–H* + Cu(acac)₂ → O–Cu(acac)* + Hacac", "notation": "A star marks what is bound to the surface. acac is acetylacetonato.", "surface": "hydroxylated α-Al₂O₃(0001), with 15.3 bridging OH per nm²", "molecules": ["Cu(acac)₂, bis(acetylacetonato)copper", "Hacac, acetylacetone (enol)"], "series": [{"series": "on several surfaces: Cu(acac)₂ binds at X–H and loses acac as Hacac", "what_changes": "the surface", "here": "hydroxylated α-Al₂O₃(0001), with 15.3 bridging OH per nm²"}, {"series": "on hydroxylated α-Al₂O₃(0001), with 15.3 bridging OH per nm²: M(acac)₂ binds at O–H and loses acac as Hacac", "what_changes": "the central atom M", "here": "Cu"}, {"series": "on hydroxylated α-Al₂O₃(0001), with 15.3 bridging OH per nm²: CuL₂ binds at O–H and loses L as HL", "what_changes": "the ligand L", "here": "acac"}], "method": {"slab": "The slab was cut from the bulk crystal, with 4 Al–O₃–Al layers, of which the lowest is held. Each outer Al was replaced by three H. Its back is bare and relaxed. The cell has r²SCAN+rVV10's own lattice constants. For this record DFT relaxed all but the 35 held atoms of the slab's 154 (Al₄₉H₂₁O₈₄), in a periodic cell of 12.58 by 12.58 Å at 120° (1.37 nm²) that is 25 Å high.", "dft": "Plane-wave PAW DFT in our DFT code, with a cutoff of 540 eV (around which the plane waves fade out), the Γ point alone, Gaussian smearing of 0.01 eV and a dipole correction. Each gas is one molecule in a box, at the same cutoff. Structures were converged on r²SCAN+rVV10's own forces, to 0.03 eV/Å unless a doubt says otherwise, by our optimiser, in which a learned potential only chooses the next point. Each energy is then a single point with a search for lower electronic states, magnetic ones included. The values in HSE06-D3(BJ), rev-vdW-DF2, RPBE and ωB97M-V are such single points on r²SCAN+rVV10's structures, and not those methods' own minima or saddles. RPBE has no dispersion term, so can put a state that dispersion binds, as it does a large adsorbed molecule, far too high.", "search": "Paths were searched with the potential PET-MAD (PET-MAD-S 1.6, learned from r²SCAN without spin), with D3(BJ) added. From 28 choices of reacting atoms it relaxed 207 poses with the bonds half made, tried to climb from 32 of them to saddles, and drove the bonds from 20 other starts, and found 31 paths, repeats included. The choices were of these sorts: at an OH bonded to two Al, with that group's own hydrogen; at an OH bonded to two Al, with the proton of a neighbour, an OH bonded to two Al; at an OH bonded to two Al, with that group's own hydrogen, from a start that also touches an OH bonded to two Al. A second learned potential made 183 further searches for saddles and relaxed 200 poses of the adsorbed gas. 7 of the lowest paths were then tried in DFT. The record gives one that runs downhill from the gas if there is one, and otherwise the lowest, preferring those without side reactions. Each saddle has a negative curvature in DFT, and was followed down on both sides. A lower path, or another reaction altogether, may exist. Any barrier between the gas and the path's start wasn't searched for in DFT.", "zero_point_terms": "They are harmonic, from the vibrations of 14 atoms at and around the reacting bonds, with all the others held. Each is for r²SCAN+rVV10's own states, and needn't suit a method whose value is between others. None is given for a value whose free molecule isn't wholly among those atoms.", "warnings": "The optimiser's points go through the program's interface for dynamics, which can warn of a trajectory's energy whenever the search jumps to an unrelated structure. A real change of electronic state at a given structure shows against its single point, and is then listed as a doubt."}, "known_errors": ["This sort of step missed our check against measurements. Against 4 measured apparent activation energies, of silanes with silica's OH and of water with Al–CH₃, with zero-point terms added, r²SCAN+rVV10 was off by 0.27 eV on average (31% of their mean size), and too low in 2. On the same structures the error was 0.26 eV (30%) in HSE06-D3(BJ), 0.28 eV (33%) in rev-vdW-DF2, 0.48 eV (56%) in RPBE. Of 5 differences over 0.3 eV between those cases, r²SCAN+rVV10 had the right sign in 3, and was off by 0.45 eV (55%) on average. One reference was measured in supercritical CO₂, and one is our slope through two measured rates. No barrier of a metal precursor, or on a nitride, was checked. As a rough test of energies, one molecule's ligand exchanges in r²SCAN+rVV10 released this share of a whole cycle's measured heat, which includes the film's condensation: 72% for Al₂O₃.", "In 97 random steps of this kind, searched with one potential, a second search with twice the tries found a path more than 0.1 eV lower, or one with no barrier, in 16, where barriers averaged 0.9 eV. Three slower ones hadn't ended, and neither search can find a mechanism that wasn't among its routes.", "On our structures, mostly of non-metals, VASP's single points repeated 133 of r²SCAN+rVV10's barriers to 0.008 eV on average (1% of their mean size), and 159 reaction energies to 0.012 eV (1%). A finer k-mesh moved such values by under 0.01 eV on average (under 1%), and by 0.17 eV at most.", "Energies are electronic ones, extrapolated to no smearing, with no zero-point, thermal or entropy terms and no spin–orbit coupling. They hold for this slab and coverage, and the slab's size wasn't varied for this case."], "doubts": ["Some of these results are doubtful; see the notes after them."], "reacting_bonds": {"site_and_mechanism": "at an OH bonded to two Al, with that group's own hydrogen, from a start that also touches an OH bonded to two Al", "bonds_to_form": ["H135–O172", "Cu155–O114"], "bonds_to_break": ["O114–H135"], "pairs_that_the_search_drew_together": ["Cu155–O128"], "bonds_free_to_break_or_stay": ["Cu155–O172", "Cu155–O176"]}, "outcome": "One saddle was found on the path. The path's largest rise is from the adsorbed complex to the products apart.", "values": [{"quantity": "barrier", "definition": "The energy of the saddle less that of the adsorbed complex. The path itself starts 0.33 eV above the latter, and no barrier between those two was calculated.", "eV": {"r²SCAN+rVV10": 1.57, "HSE06-D3(BJ)": 1.56, "rev-vdW-DF2": 1.62, "RPBE": 1.59, "ωB97M-V": 1.51}, "agreement": "The slab's 4 methods with dispersion span 0.11 eV, or 7% of r²SCAN+rVV10's value.", "zero_point_term_to_add_eV": {"r²SCAN+rVV10": -0.03}}, {"quantity": "saddle's energy from the gas", "definition": "The energy of the saddle less that of the reactants apart. It's negative where the saddle lies below the gas's level.", "eV": {"r²SCAN+rVV10": -0.3, "HSE06-D3(BJ)": -0.48, "rev-vdW-DF2": 0.0, "RPBE": 2.08, "ωB97M-V": -0.49}, "agreement": "The slab's 4 methods with dispersion span 0.49 eV, or 163% of r²SCAN+rVV10's value. RPBE, without dispersion, has the opposite sign to r²SCAN+rVV10."}, {"quantity": "reverse barrier", "definition": "The energy of the saddle less that of the path's end.", "eV": {"r²SCAN+rVV10": 0.31, "HSE06-D3(BJ)": 0.33, "rev-vdW-DF2": 0.38, "RPBE": 0.38, "ωB97M-V": 0.28}, "agreement": "The slab's 4 methods with dispersion span 0.10 eV, or 32% of r²SCAN+rVV10's value.", "zero_point_term_to_add_eV": {"r²SCAN+rVV10": -0.02}}, {"quantity": "largest rise", "definition": "Each method's own largest rise from one state to a later one, between the reactants and the products, among the states that it calculated. In r²SCAN+rVV10 it's from the adsorbed complex to the products apart.", "eV": {"r²SCAN+rVV10": 2.26, "HSE06-D3(BJ)": 2.22, "rev-vdW-DF2": 2.06, "RPBE": 2.08, "ωB97M-V": 2.34}, "agreement": "The slab's 4 methods with dispersion span 0.28 eV, or 12% of r²SCAN+rVV10's value."}, {"quantity": "adsorption energy", "definition": "The energy of the adsorbed complex less that of the reactants apart. It's negative where the gas binds, before it reacts. Only places near the reacting sites were searched.", "eV": {"r²SCAN+rVV10": -1.87, "HSE06-D3(BJ)": -2.04, "rev-vdW-DF2": -1.62, "RPBE": 0.49, "ωB97M-V": -2.0}, "agreement": "The slab's 4 methods with dispersion agree on the sign, and span 0.42 eV, or 22% of r²SCAN+rVV10's value. RPBE, without dispersion, has the opposite sign to r²SCAN+rVV10."}, {"quantity": "reaction energy", "definition": "The energy of the products apart less that of the reactants apart. It's negative where the step releases energy. The surface after was relaxed from this path's end, and may not be in its lowest form.", "eV": {"r²SCAN+rVV10": 0.4, "HSE06-D3(BJ)": 0.18, "rev-vdW-DF2": 0.44, "RPBE": 1.16, "ωB97M-V": 0.34}, "agreement": "The slab's 4 methods with dispersion agree on the sign, and span 0.26 eV, or 65% of r²SCAN+rVV10's value. RPBE, without dispersion, has the same sign as r²SCAN+rVV10."}, {"quantity": "reaction energy to the lowest product found", "definition": "The same equation's energy, to the lowest product of a separate search over sites and conformers, which a learned potential proposed and DFT relaxed. No path to that product was calculated. This case's series take this value. Its route or site, before it relaxed: with the Cu set on three O of the face's, in a search over the places beside its anchor. In it O121 is bonded to Al107, Cu155 and Al100; Cu155 is bonded to O121, O176, O172 and O128.", "eV": {"r²SCAN+rVV10": 0.01, "HSE06-D3(BJ)": -0.2, "rev-vdW-DF2": 0.11, "RPBE": 0.95, "ωB97M-V": -0.08}, "agreement": "The slab's 4 methods with dispersion disagree on the sign, and span 0.31 eV."}, {"quantity": "reaction energy before anything leaves", "definition": "The energy of the path's end less that of the reactants apart.", "eV": {"r²SCAN+rVV10": -0.61, "HSE06-D3(BJ)": -0.81, "rev-vdW-DF2": -0.38, "RPBE": 1.7, "ωB97M-V": -0.77}, "agreement": "The slab's 4 methods with dispersion agree on the sign, and span 0.43 eV, or 70% of r²SCAN+rVV10's value. RPBE, without dispersion, has the opposite sign to r²SCAN+rVV10."}, {"quantity": "desorption energy of what leaves", "definition": "The energy of the products apart less that of the path's end. It includes the surface's relaxation afterwards, and no barrier to it was searched for.", "eV": {"r²SCAN+rVV10": 1.0, "HSE06-D3(BJ)": 0.99, "rev-vdW-DF2": 0.82, "RPBE": -0.54, "ωB97M-V": 1.11}, "agreement": "The slab's 4 methods with dispersion agree on the sign, and span 0.29 eV, or 29% of r²SCAN+rVV10's value. RPBE, without dispersion, has the opposite sign to r²SCAN+rVV10."}], "notes": ["The first search's path had its top at -0.30 eV from the reactants apart in r²SCAN+rVV10, and a saddle at which none of the step's bonds was clearly changing. So the search was repeated from another seed. That gave a path whose saddles and end reach +0.43 eV, and whose last energy, with any further reactions, is +0.13 eV. It was less sound or not clearly better, so this record gives the first. The first's last energy is +0.40 eV.", "No rate is given, since the barrier or the vibrations that were calculated don't support one."], "states": {"about": "All of these are r²SCAN+rVV10's, unless a key names another method. An atom's number is its place in the cell, and a bonded neighbour is any atom within about 1.3 times the sum of the covalent radii, which at a saddle can be a mere contact. Energies count from the surface before the step, with any arriving gas far away. An imaginary wavenumber is from DFT's curvature along a direction that the optimiser's model gave, so its size is a lower limit. Stiff vibrations are the harmonic ones above 1300 cm⁻¹, of the atoms around the reacting bonds alone. Atoms' moments are Hirshfeld's. A slab's gap and edges are those of the whole thin slab at its k-points, surface states and underside included, so they aren't the material's own. Where a molecule has no bound empty level, its LUMO is a state of its box. The dipole is the whole cell's, and is positive where its positive end is on top.", "in_order": [{"state": "the surface before the step", "is": "a minimum", "lengths_Å": {"O114–H135": 0.96}, "stiff_vibrations_per_cm": [3615, 3837], "bonded_neighbours_Å": {"O114": "H135 0.96, Al110 1.83, Al100 1.94", "O128": "H151 0.97, Al109 1.82, Al100 1.93", "H135": "O114 0.96"}, "bader_charges_e": {"O114": -1.43, "O128": -1.5, "H135": 0.57}, "gap_eV": {"r²SCAN+rVV10": 5.0, "HSE06-D3(BJ)": 5.69}, "band_edges_from_the_vacuum_eV": {"r²SCAN+rVV10": {"highest_filled": -5.57, "lowest_empty": -0.57}, "HSE06-D3(BJ)": {"highest_filled": -6.32, "lowest_empty": -0.63}}, "dipole_e_Å": 0.84}, {"state": "the arriving gas", "is": "a molecule of CuC₁₀H₁₄O₄", "lengths_Å": {"Cu155–O172": 1.91, "Cu155–O176": 1.91}, "stiff_vibrations_per_cm": [1430, 1560], "bonded_neighbours_Å": {"Cu155": "O162 1.91, O172 1.91, O176 1.91, O158 1.91", "O172": "C171 1.27, Cu155 1.91", "O176": "C174 1.27, Cu155 1.91"}, "bader_charges_e": {"Cu155": 1.21, "O172": -1.18, "O176": -1.18}, "moments_muB": {"molecule": 1.0, "Cu155": 0.62}, "homo_lumo_gap_eV": {"r²SCAN+rVV10": 1.88, "HSE06-D3(BJ)": 4.15}}, {"state": "the adsorbed complex", "is": "a minimum off the path, the lowest that was found with the gas whole, which may lie at another site", "energy_eV": -1.87, "lengths_Å": {"Cu155–O172": 1.93, "Cu155–O176": 1.93, "Cu155–O129": 2.42, "O162–H136": 1.91}, "stiff_vibrations_per_cm": [1427, 1548, 3602, 3803], "bonded_neighbours_Å": {"O129": "H152 0.98, Al110 1.84, Al101 1.97", "H136": "O115 0.96", "Cu155": "O172 1.93, O162 1.93, O158 1.93, O176 1.93", "O162": "C160 1.27, Cu155 1.93", "O172": "C171 1.27, Cu155 1.93", "O176": "C174 1.27, Cu155 1.93"}, "bader_charges_e": {"O129": -1.49, "H136": 0.6, "Cu155": 1.25, "O162": -1.2, "O172": -1.2, "O176": -1.19, "sum over the atoms from the gas": -0.01}, "moments_muB": {"cell": 1.0, "Cu155": 0.65}, "gap_eV": {"r²SCAN+rVV10": 1.95, "HSE06-D3(BJ)": 4.18}, "dipole_e_Å": 0.95}, {"state": "the path's start", "is": "a minimum", "energy_eV": -1.54, "lengths_Å": {"H135–O172": 2.72, "Cu155–O114": 2.52, "O114–H135": 0.97, "Cu155–O128": 3.2, "Cu155–O172": 1.93, "Cu155–O176": 1.92}}, {"state": "the saddle", "is": "a saddle", "energy_eV": -0.3, "lengths_Å": {"H135–O172": 0.98, "Cu155–O114": 1.9, "O114–H135": 2.13, "Cu155–O128": 2.03, "Cu155–O172": 3.38, "Cu155–O176": 2.08}, "angles_deg": {"O114–H135–O172": 149, "Cu155–O172–H135": 17, "H135–O114–Cu155": 75, "O172–Cu155–O114": 63, "O176–Cu155–O114": 93}, "imaginary_wavenumber_per_cm": 76, "stiff_vibrations_per_cm": [1391, 1419, 1610, 3404, 3419], "bonded_neighbours_Å": {"O114": "Al110 1.81, Al100 1.92, Cu155 1.90", "O128": "H151 0.98, Al109 1.83, Al100 1.98, Cu155 2.03", "H135": "O172 0.98", "Cu155": "O114 1.90, O162 1.93, O128 2.03, O176 2.08, O158 2.11", "O172": "H135 0.98, C171 1.32", "O176": "C174 1.24, Cu155 2.08"}, "bader_charges_e": {"O114": -1.49, "O128": -1.45, "H135": 0.64, "Cu155": 1.27, "O172": -1.18, "O176": -1.24}, "moments_muB": {"cell": 1.0, "Cu155": 0.68, "O114": 0.12}, "gap_eV": {"r²SCAN+rVV10": 1.63, "HSE06-D3(BJ)": 3.88}, "dipole_e_Å": 0.88}, {"state": "the path's end", "is": "a minimum", "energy_eV": -0.61, "lengths_Å": {"H135–O172": 1.0, "Cu155–O114": 1.87, "O114–H135": 3.24, "Cu155–O128": 2.06, "Cu155–O172": 4.19, "Cu155–O176": 2.04}, "stiff_vibrations_per_cm": [1347, 1509, 1555, 3045, 3466], "bonded_neighbours_Å": {"O114": "Al110 1.79, Al100 1.87, Cu155 1.87", "O128": "H151 0.98, Al109 1.86, Al100 2.03, Cu155 2.06", "H135": "O172 1.00", "Cu155": "O114 1.87, O162 1.94, O176 2.04, O128 2.06, O158 2.20", "O172": "H135 1.00, C171 1.32", "O176": "C174 1.26, Cu155 2.04"}, "bader_charges_e": {"O114": -1.48, "O128": -1.44, "H135": 0.65, "Cu155": 1.24, "O172": -1.19, "O176": -1.19}, "moments_muB": {"cell": 1.0, "Cu155": 0.67, "O114": 0.12}, "gap_eV": {"r²SCAN+rVV10": 1.68, "HSE06-D3(BJ)": 3.62}, "dipole_e_Å": 0.94}, {"state": "the surface after the step", "is": "a minimum", "lengths_Å": {"Cu155–O114": 1.87, "Cu155–O128": 2.2}, "stiff_vibrations_per_cm": [3475], "bonded_neighbours_Å": {"O114": "Al110 1.78, Al100 1.88, Cu155 1.87", "O128": "H151 0.98, Al109 1.81, Al100 1.98, Cu155 2.20", "Cu155": "O114 1.87, O162 1.90, O158 1.97, O124 2.16, O128 2.20"}, "bader_charges_e": {"O114": -1.49, "O128": -1.48, "Cu155": 1.21}, "moments_muB": {"cell": 1.0, "Cu155": 0.65, "O114": 0.11}, "gap_eV": {"r²SCAN+rVV10": 1.86, "HSE06-D3(BJ)": 3.93}, "band_edges_from_the_vacuum_eV": {"r²SCAN+rVV10": {"highest_filled": -4.71, "lowest_empty": -2.85}, "HSE06-D3(BJ)": {"highest_filled": -5.78, "lowest_empty": -1.85}}, "dipole_e_Å": 0.81, "other_bonds_since_the_reactants": "O124–Cu155 formed"}, {"state": "the leaving gas", "is": "a molecule of C₅H₈O₂", "lengths_Å": {"H135–O172": 1.03}, "stiff_vibrations_per_cm": [1336, 1555, 1633, 2609], "bonded_neighbours_Å": {"H135": "O172 1.03", "O172": "H135 1.03, C171 1.31", "O176": "C174 1.25"}, "bader_charges_e": {"H135": 0.64, "O172": -1.2, "O176": -1.2}, "homo_lumo_gap_eV": {"r²SCAN+rVV10": 4.08, "HSE06-D3(BJ)": 4.96}}]}, "structures": {"about": "Positions in Å of the reacting groups and the atoms that hold them, with the vacuum along +z. The slab is periodic in its plane, so two bonded atoms may be printed a cell apart. The minima and saddles are r²SCAN+rVV10's.", "the path's start": "Al100 1.79 5.20 11.43; Al109 3.57 3.14 11.71; Al110 2.73 7.79 11.72; O114 1.64 6.70 12.69; O128 3.17 4.66 12.60; H135 0.83 7.23 12.74; H151 3.91 5.29 12.66; Cu155 2.16 6.36 15.12; C156 1.40 2.25 15.69; C157 2.19 3.52 15.52; O158 1.50 4.56 15.25; C159 3.58 3.51 15.69; C160 4.40 4.64 15.57; C161 5.88 4.49 15.84; O162 4.00 5.81 15.29; H163 2.04 1.39 15.87; H164 0.72 2.37 16.53; H165 0.80 2.08 14.79; H166 4.05 2.57 15.96; H167 6.04 4.38 16.91; H168 6.40 5.39 15.51; H169 6.30 3.60 15.36; C170 -1.51 8.32 15.81; C171 -0.03 8.13 15.60; O172 0.34 6.93 15.40; C173 0.80 9.25 15.62; C174 2.20 9.19 15.48; C175 3.01 10.45 15.59; O176 2.87 8.13 15.29; H177 -2.04 7.43 15.48; H178 -1.72 8.46 16.88; H179 -1.88 9.21 15.28; H180 0.35 10.21 15.82; H181 2.39 11.35 15.61; H182 3.71 10.50 14.75; H183 3.60 10.41 16.50", "the saddle": "Al100 1.78 5.21 11.41; Al109 3.57 3.09 11.69; Al110 2.64 7.76 11.78; O114 1.64 6.60 12.73; O128 3.29 4.67 12.58; H135 0.70 7.15 14.57; H151 4.13 5.16 12.43; Cu155 2.77 5.91 14.10; C156 0.84 2.47 15.85; C157 1.87 3.53 15.59; O158 1.45 4.63 15.13; C159 3.22 3.24 15.86; C160 4.30 4.11 15.68; C161 5.68 3.67 16.11; O162 4.25 5.27 15.16; H163 1.23 1.61 16.39; H164 0.01 2.91 16.41; H165 0.43 2.13 14.88; H166 3.44 2.28 16.31; H167 5.67 2.72 16.64; H168 6.12 4.44 16.75; H169 6.34 3.57 15.24; C170 -1.37 9.11 16.01; C171 -0.04 8.59 15.61; O172 -0.11 7.39 15.07; C173 1.11 9.32 15.75; C174 2.44 8.85 15.50; C175 3.57 9.84 15.66; O176 2.72 7.68 15.19; H177 -1.97 8.30 16.43; H178 -1.29 9.93 16.72; H179 -1.90 9.48 15.12; H180 1.00 10.32 16.17; H181 3.31 10.67 16.31; H182 3.81 10.23 14.66; H183 4.45 9.32 16.04", "the path's end": "Al100 1.76 5.21 11.38; Al109 3.56 3.12 11.71; Al110 2.64 7.76 11.76; O114 1.57 6.60 12.61; O128 3.25 4.69 12.65; H135 -0.27 7.23 15.20; H151 4.06 5.22 12.54; Cu155 2.44 5.90 14.11; C156 1.29 1.97 15.74; C157 2.04 3.26 15.52; O158 1.38 4.25 15.11; C159 3.42 3.29 15.82; C160 4.25 4.41 15.75; C161 5.69 4.27 16.18; O162 3.91 5.56 15.32; H163 1.94 1.13 15.95; H164 0.60 2.10 16.58; H165 0.68 1.76 14.85; H166 3.87 2.38 16.21; H167 5.79 3.59 17.03; H168 6.09 5.25 16.44; H169 6.30 3.87 15.37; C170 -1.82 9.96 15.84; C171 -0.71 8.99 15.70; O172 -1.10 7.78 15.35; C173 0.62 9.32 15.85; C174 1.66 8.38 15.60; C175 3.09 8.80 15.70; O176 1.38 7.19 15.28; H177 -2.66 9.50 16.37; H178 -1.50 10.86 16.36; H179 -2.16 10.24 14.84; H180 0.87 10.32 16.15; H181 3.22 9.62 16.42; H182 3.39 9.16 14.71; H183 3.71 7.95 15.97"}, "notes_on_the_results": {"doubts": ["Another proposed path, which might be lower, came to nothing in DFT. The path has a hump, beyond which no minimum was found.", "At the saddle none of the step's own bonds is clearly forming or breaking: each is either well beyond a bond's length or little changed by the unstable mode, in which H135 moves most. So it's either a very loose saddle or that of another motion on the way, such as a group's turning. Values that rest on it are this path's, and a better path may lie lower."]}, "run_times": ["search for the step's paths with the learned potential PET-MAD and D3(BJ), 2 runs (183 atoms): 4,711 to 8,625 s each on 16 vCPUs (AMD EPYC).", "first guesses at the step's saddles with the learned potential PET-MAD and D3(BJ), 2 runs (183 atoms): 709 to 1,068 s each on 16 vCPUs (AMD EPYC).", "searches for saddles and their ends with a learned potential, and not DFT, 6 runs (183 atoms): 54 to 339 s each on one shared H100.", "turning groups about their bonds, with no energies, 2 runs: 4 s each on 4 vCPUs (AMD EPYC, Intel Xeon).", "relaxations with a learned potential, and not DFT, 3 runs (168 to 183 atoms): 54 to 66 s each on one shared H100.", "checks of the proposed structures with the learned potential PET-MAD and D3(BJ), 3 runs (183 atoms): 131 to 596 s each on 8 vCPUs (AMD EPYC, Intel Xeon).", "r²SCAN+rVV10 relaxation in our DFT code, with the learned potential PET-MAD choosing the steps, 16 runs (154 to 183 atoms): 34 to 747 s each on 16 vCPUs (AMD EPYC, Intel Xeon).", "r²SCAN+rVV10 single point in our DFT code, with a search for lower electronic states, 25 runs (154 to 183 atoms): 48 to 578 s each on 16 vCPUs (AMD EPYC, AMD EPYC 9755, Intel Xeon, Intel Xeon 6975P-C, Intel Xeon Platinum 8488C).", "r²SCAN+rVV10 relaxation of a molecule in our DFT code, with the learned potential PET-MAD choosing the steps, 2 runs (29 atoms): 71 to 670 s each on 16 vCPUs (AMD EPYC).", "r²SCAN+rVV10 single point of a molecule in our DFT code, with a search for lower electronic states (29 atoms): 47 s on 16 vCPUs (AMD EPYC).", "r²SCAN+rVV10 search for saddles and their ends in our DFT code, with the learned potential PET-MAD choosing the steps, 4 runs (183 atoms): 3,374 to 20,013 s each on 16 vCPUs (Intel Xeon).", "search for the lowest product with the learned potential PET-MAD and D3(BJ) (183 atoms): 1,016 s on 16 vCPUs (AMD EPYC).", "relaxations with the learned potential PET-MAD and D3(BJ) (168 atoms): 309 s on 16 vCPUs (AMD EPYC).", "r²SCAN+rVV10 relaxation of a molecule in our DFT code, with the learned potential PET-MAD choosing the steps, 4 runs (15 atoms): 31 to 68 s each on 8 vCPUs (AMD EPYC, Intel Xeon).", "r²SCAN+rVV10 single point of a molecule in our DFT code, with a search for lower electronic states, 4 runs (15 atoms): 45 to 124 s each on 8 vCPUs (AMD EPYC 9755, Intel Xeon).", "rev-vdW-DF2 single point in our DFT code, with a search for lower electronic states, 2 runs (154 to 168 atoms): 30 to 96 s each on 16 vCPUs (AMD EPYC, Intel Xeon).", "RPBE single point in our DFT code, with a search for lower electronic states, 2 runs (154 to 168 atoms): 27 to 132 s each on 16 vCPUs (AMD EPYC, Intel Xeon).", "HSE06-D3(BJ) single point in our DFT code, with a search for lower electronic states, 2 runs (154 to 168 atoms): 14 to 18 s each on one H100.", "ωB97M-V single point in our DFT code, with a search for lower electronic states (168 atoms): 29 s on one H100.", "rev-vdW-DF2 single point of a molecule in our DFT code, with a search for lower electronic states (29 atoms): 40 s on 16 vCPUs (AMD EPYC).", "RPBE single point of a molecule in our DFT code, with a search for lower electronic states (29 atoms): 27 s on 16 vCPUs (AMD EPYC).", "HSE06-D3(BJ) single point of a molecule in our DFT code, with a search for lower electronic states (29 atoms): 17 s on one H100.", "ωB97M-V single point of a molecule in our DFT code, with a search for lower electronic states (29 atoms): 21 s on one H100.", "rev-vdW-DF2 single point of a molecule in our DFT code, with a search for lower electronic states, 2 runs (15 atoms): 26 to 37 s each on 8 vCPUs (AMD EPYC, AMD EPYC 9755).", "RPBE single point of a molecule in our DFT code, with a search for lower electronic states, 2 runs (15 atoms): 13 to 19 s each on 8 vCPUs (AMD EPYC, AMD EPYC 9755).", "HSE06-D3(BJ) single point of a molecule in our DFT code, with a search for lower electronic states, 2 runs (15 atoms): 55 to 65 s each on 8 vCPUs (AMD EPYC 9755).", "ωB97M-V single point of a molecule in our DFT code, with a search for lower electronic states, 2 runs (15 atoms): 83 to 170 s each on 8 vCPUs (AMD EPYC, AMD EPYC 9755).", "ωB97M-V single point in our DFT code, with a search for lower electronic states (154 atoms): 21 s on one H200.", "rev-vdW-DF2 single points on 4 structures in our DFT code, with a search for lower electronic states (183 atoms): 280 s on 16 vCPUs (AMD EPYC).", "RPBE single points on 4 structures in our DFT code, with a search for lower electronic states (183 atoms): 237 s on 16 vCPUs (AMD EPYC).", "HSE06-D3(BJ) single points on 4 structures in our DFT code, with a search for lower electronic states (183 atoms): 63 s on one H100.", "ωB97M-V single points on 4 structures in our DFT code, with a search for lower electronic states (183 atoms): 133 s on one H100.", "r²SCAN+rVV10 force constants by finite differences in our DFT code, 12 runs (29 to 183 atoms): 297 to 3,631 s each on 16 vCPUs (AMD EPYC, Intel Xeon, Intel Xeon 6975P-C, Intel Xeon Platinum 8488C).", "r²SCAN+rVV10 force constants by finite differences in our DFT code, 2 runs (15 atoms): 109 to 169 s each on 8 vCPUs (AMD EPYC, AMD EPYC 9755).", "rev-vdW-DF2 single points on 5 structures in our DFT code, with a search for lower electronic states (183 atoms): 530 s on 16 vCPUs (AMD EPYC 9755).", "RPBE single points on 5 structures in our DFT code, with a search for lower electronic states (183 atoms): 209 s on 16 vCPUs (AMD EPYC).", "HSE06-D3(BJ) single points on 5 structures in our DFT code, with a search for lower electronic states (183 atoms): 74 s on one H100.", "ωB97M-V single points on 5 structures in our DFT code, with a search for lower electronic states (183 atoms): 157 s on one H100."]}